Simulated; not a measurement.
{"formula": "ZnAs2", "space_group": "I4_122", "property": "relaxed structure and formation energy", "method": {"name": "r²SCAN", "program": "dft", "known_error": "On compounds other than oxides and halides in our tests, it missed measured formation enthalpies by 0.06 eV per atom and volumes by 1.6% on average. Its competing phases and elements may have used any of our builds. Put on one zero, their energies agreed within 0.13 meV per atom in nine of ten, but about one magnetic run in fifty ended in another state."}, "notes": ["A learned potential took the relaxation's first steps, and DFT finished it. No distortion of lower symmetry was looked for, except any that an order of spins or orbitals brings, so the crystal may be unstable against one.", "The hull is built from a list of measured and predicted phases of these elements, in the same method. Most of those were relaxed by a learned potential and then loosely by DFT, which in a few left the potential's cell as it was.", "The formation energy is relative to hcp Zn and black As (not its usual form)."], "structure": {"cell": {"a": 7.655, "c": 4.396}, "sites": [["Zn", "4a", 0, 0, 0], ["As", "8f", 0.4504, 0.25, 0.125]], "relaxed_in": "r²SCAN", "before_relaxation": {"source": "a calculated one from the Alexandria database", "space_group": "I4_122", "cell": {"a": 7.725, "c": 4.46}, "sites": [["Zn", "4a", 0, 0, 0], ["As", "8f", 0.4515, 0.25, 0.125]]}}, "values": {"formation_energy_eV_per_atom": -0.141, "energy_above_hull_meV_per_atom": 82, "cohesive_energy_eV_per_atom": 2.55, "band_gap_eV": 0.71, "gap_is_direct": false, "least_direct_gap_eV": 1.1, "density_g_per_cm3": 5.55, "volume_Å3_per_atom": 21.47, "magnetic_order": "none", "dimensions_of_bonding": 3, "is_polar": false, "nearest_neighbours_Å": {"As–As": 2.43, "Zn–As": 2.55}, "neighbours": {"Zn": "4 As at 2.55 Å [ZnAs₄, with angles of 100, 101 and 130°]", "As": "2 As at 2.43 Å and 2 Zn at 2.55 Å"}, "shortest_distances_of_other_pairs_Å": {"Zn–Zn": 3.98}, "lowest_mixture_of_other_formulas": [{"formula": "ZnAs", "space_group": "Pbca", "share_of_atoms": 0.667, "formation_energy_eV_per_atom": -0.198, "structure_is_from": "the Materials Project"}, {"formula": "As", "share_of_atoms": 0.333}], "energy_above_that_mixture_meV_per_atom": -9}, "measured": ["Measured on ZnAs2 (P21/c): band gap 0.98 eV (300 K, exciton line in transmission plus binding energy).", "Measured on ZnAs2 (monoclinic, P21/c): band gap 1.05 eV (exciton optical spectroscopy).", "Measured on ZnAs2 (P21/c): band gap 1.05 eV (a direct gap, at an unstated temperature, from exciton absorption spectra).", "Measured on ZnAs2 (P21/c): band gap 0.92 eV.", "Measured on ZnAs2 (P21/c): band gap 0.9 eV (298 K).", "Measured on ZnAs2 (P21/c): density 5.08 g/cm³.", "Measured on ZnAs2 (orthorhombic): density 5.08 g/cm³.", "Measured on ZnAs2 (P21/c): formation enthalpy -41.8 kJ/mol (single crystal, 298.15 K).", "Measured on ZnAs2 (P21/c): formation enthalpy -73.61 kJ/mol, or -0.2543 eV/atom (emf of a molten-salt cell).", "Measured on ZnAs2 (P21/c): volume 23.29 Å³/atom (diffraction)."], "notes_on_the_results": {"notes": ["Through its 4 As, Zn shares corners with 4 Zn (Zn–As–Zn 163°).", "The crystal lies 82 meV per atom above another structure of this formula, a measured one (COD 2106677) in space group P2_1/c. That structure has a formation energy of −0.223 eV per atom and 23.2 Å³ per atom, and is listed with 24 atoms in its primitive cell. On its own mesh of k-points, that structure's gap is 0.5 eV in r²SCAN (a full calculation, which looks between those k-points, may find it up to 1 eV narrower, or closed).", "No moments survive from a start with parallel spins.", "The band gap is indirect, from the zone-boundary point k = (1, 0, 0) to Γ. The least direct gap lies at a point near k = (0, 0, 0.66). Here k is in the reciprocal axes of the conventional cell.", "At its size, the gap in r²SCAN is typically 20 to 40% too narrow, by our tests, and can be under half the real one."]}, "run_times": {"relaxation_and_ground_state": ["The learned potential PET-MAD, first guess at the structure, which DFT may not use (6 atoms): 11 s on 4 vCPUs (Intel Xeon).", "r²SCAN single point, 3 runs (6 atoms): from 10 s (360 k-points) to 11 s (320 k-points) on 4 vCPUs (AMD EPYC), summing to 32 s.", "r²SCAN relaxation (6 atoms, 160 k-points, 5 steps): 15 s on 4 vCPUs (AMD EPYC).", "r²SCAN single point with band energies, 3 runs (6 atoms, 160 k-points): from 11 s (bands at 12 k-points) to 16 s (bands at 94 k-points) on 4 vCPUs (AMD EPYC), summing to 38 s.", "Together these used 6.4 vCPU-minutes."]}}